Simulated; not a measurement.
{"formula": "Na3MnRh3O8", "space_group": "R-3m", "property": "band gap", "method": {"name": "HSE06, without phonons or spin–orbit coupling", "program": "dft", "known_error": "In our tests on 44 magnetic insulators of 3d metals, HSE06 missed the measured gap, mostly an edge of absorption, by 0.7 eV on average, and was usually too wide."}, "notes": ["Whether the gap is direct is judged in the zone of the magnetic cell, which is twice as large as the crystal's primitive cell and folds its bands.", "The remaining notes are on the crystal's structure and ground state.", "r²SCAN+U can choose the wrong magnetic order, or give one to a crystal that really has none."], "values": {"band_gap_eV": 2.47, "gap_type": "direct", "least_direct_gap_eV": 2.47, "sizes_of_the_largest_moments_within_atomic_spheres_μB": {"Mn": 2.75}}, "structure": {"cell": {"a": 6.054, "c": 15.956}, "sites": [["Na", "9d", 0.5, 0, 0.5], ["Mn", "3a", 0, 0, 0], ["Rh", "9e", 0.5, 0, 0], ["O", "6c", 0, 0, 0.2664], ["O", "18h", 0.1567, 0.8433, 0.0636]], "relaxed_in": "r²SCAN+U (U = 1.7 eV on Mn)", "starting_structure": "a calculated one from the Alexandria database"}, "ground_state": {"method": "r²SCAN+U", "program": "dft", "energy_above_hull_meV_per_atom": 5, "band_gap_eV": 1.16, "magnetic_order": "antiferromagnetic"}, "run_times": {"this_property": ["HSE06 single point with band energies (30 atoms, 24 k-points, bands at 4 k-points, spin-polarised): 1.7 min on 16 vCPUs (Intel Xeon)."]}}